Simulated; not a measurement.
{"material": "amorphous Ba₀.₈Ti₀.₂O₁.₂ on GaN", "family": "amorphous insulators on GaN and silicon carbide", "design": {"channel": "GaN", "host": "Ba", "guest": "Ti", "share": 0.2, "nitrogen": 0}, "what": "one periodic stack of amorphous Ba₀.₈Ti₀.₂O₁.₂ and GaN(0001), with two interfaces", "formula": "Ba36Ga120Ti9H18N120O63", "method": "Quenched from the melt with the learned potential PET-MAD, and partly relaxed in r²SCAN with the channel's inner planes held. The barriers use this stack's line-up, HSE06 edges for the channel, and dielectric-dependent PBE0 edges for the vibrating glass. The channel is two mirrored halves, whose backs are capped with hydrogen and face each other across a gap.", "check_against_measurements": {"summary": "Barriers for holes were compared with 18 photoemission values from three groups, mostly of simple oxides on GaN. A change of insulator within one group's values was 0.63 eV off, against 1.03 eV for predicting no change, but among the metal oxides alone it was hardly better than predicting no change. Barriers for electrons failed the same check (1.6 eV off, no better than no change), and oxynitrides, the interface's own dipole and the other properties are unchecked.", "properties": {"barrier for holes": {"bar": "missed, with an error in a change of 0.63 eV, where 0.5 was allowed and predicting no change gives 1.03", "least_change_taken_as_resolved": "0.65 eV"}}, "failed": {"barrier for electrons": "an error in a change of 1.63 eV, against a bar of 0.50 and 1.60 for predicting no change"}}, "known_limit": "Against 12 measured cases on GaN and SiC, ten of this method's conduction edges were within about 0.8 eV, as often high as low. MgO's was about 3 eV too low, and that of an oxide of Al and Ti 1.5 eV too high. So a change in the barrier for electrons between insulators was no better than predicting none.", "caveats": ["By our own rule, a cell is partly crystallised if its cations' strongest Bragg peak is over half a perfect crystal's. Glassy ones have 0.15 to 0.4 of it, and some lie between.", "The hybrid's gaps of these glasses can miss those of real films by about 2 eV either way. Silica's is 9.9 eV against a measured 8.9 (Afanas'ev and Stesmans, 2000), and MgO's barriers on GaN are 2.3 eV for holes and 0.1 for electrons, against a measured 1.2 and 2.8 (Supardan and colleagues, 2019)."], "quench_ps": 13.8, "partly_crystallised": false, "strongest_bragg_peak_of_the_cations": 0.194, "barriers_ev": {"electrons": 1.013, "holes": 0.484}, "r2scan_gap_at_one_k_point_ev": 2.179, "largest_force_left_ev_angstrom": 0.249, "structure_from_learned_potential": {"lattice_angstrom": [[9.567, 5.524, 0.0], [-9.567, 5.524, 0.0], [0.0, 0.0, 53.483]], "sites_fractional": [["Ga", 0.9825, 0.4763, 0.521], ["Ga", 0.1647, 0.8295, 0.5284], ["Ga", 0.9919, 0.9939, 0.525], ["Ga", 0.1687, 0.3321, 0.523], ["Ga", 0.3222, 0.6561, 0.5274], ["Ga", 0.3308, 0.1596, 0.5228], ["Ga", 0.5009, 0.503, 0.5292], ["Ga", 0.6612, 0.8394, 0.5278], ["Ga", 0.5042, 0.0081, 0.5249], ["Ga", 0.6692, 0.3305, 0.5159], ["Ga", 0.8343, 0.6603, 0.5271], ["Ga", 0.837, 0.1854, 0.5225], ["N", 0.1541, 0.6554, 0.5143], ["N", 0.3307, 0.9934, 0.5128], ["N", 0.1632, 0.1605, 0.5125], ["N", 0.3373, 0.499, 0.5135], ["N", 0.4908, 0.8301, 0.5146], ["N", 0.5004, 0.3338, 0.5137], ["N", 0.6681, 0.6703, 0.5155], ["N", 0.8299, 0.0068, 0.5144], ["N", 0.6661, 0.164, 0.5092], ["N", 0.8312, 0.5004, 0.5103], ["N", 0.9978, 0.8298, 0.5141], ["N", 0.0089, 0.3307, 0.509], ["Ga", 0.1666, 0.6666, 0.4771], ["Ga", 0.3326, 0.9978, 0.4764], ["Ga", 0.1652, 0.1654, 0.4759], ["Ga", 0.3346, 0.501, 0.4768], ["Ga", 0.4987, 0.8323, 0.4773], ["Ga", 0.4976, 0.3344, 0.4757], ["Ga", 0.6669, 0.6674, 0.4779], ["Ga", 0.8325, 0.0, 0.4768], ["Ga", 0.6661, 0.1638, 0.4737], ["Ga", 0.8351, 0.5031, 0.4742], ["Ga", 0.0005, 0.8326, 0.4771], ["Ga", 0.0015, 0.3329, 0.4739], ["N", 0.0, 0.5, 0.4641], ["N", 0.1667, 0.8333, 0.4641], ["N", 0.0, 0.0, 0.4641], ["N", 0.1667, 0.3333, 0.4641], ["N", 0.3333, 0.6667, 0.4641], ["N", 0.3333, 0.1667, 0.4641], ["N", 0.5, 0.5, 0.4641], ["N", 0.6667, 0.8333, 0.4641], ["N", 0.5, 0.0, 0.4641], ["N", 0.6667, 0.3333, 0.4641], ["N", 0.8333, 0.6667, 0.4641], ["N", 0.8333, 0.1667, 0.4641], ["Ga", 0.0, 0.5, 0.4275], ["Ga", 0.1667, 0.8333, 0.4275], ["Ga", 0.0, 0.0, 0.4275], ["Ga", 0.1667, 0.3333, 0.4275], ["Ga", 0.3333, 0.6667, 0.4275], ["Ga", 0.3333, 0.1667, 0.4275], ["Ga", 0.5, 0.5, 0.4275], ["Ga", 0.6667, 0.8333, 0.4275], ["Ga", 0.5, 0.0, 0.4275], ["Ga", 0.6667, 0.3333, 0.4275], ["Ga", 0.8333, 0.6667, 0.4275], ["Ga", 0.8333, 0.1667, 0.4275], ["N", 0.1667, 0.6667, 0.4155], ["N", 0.3333, 1.0, 0.4155], ["N", 0.1667, 0.1667, 0.4155], ["N", 0.3333, 0.5, 0.4155], ["N", 0.5, 0.8333, 0.4155], ["N", 0.5, 0.3333, 0.4155], ["N", 0.6667, 0.6667, 0.4155], ["N", 0.8333, 1.0, 0.4155], ["N", 0.6667, 0.1667, 0.4155], ["N", 0.8333, 0.5, 0.4155], ["N", 0.0, 0.8333, 0.4155], ["N", 1.0, 0.3333, 0.4155], ["Ga", 0.1667, 0.6667, 0.3789], ["Ga", 0.3333, 1.0, 0.3789], ["Ga", 0.1667, 0.1667, 0.3789], ["Ga", 0.3333, 0.5, 0.3789], ["Ga", 0.5, 0.8333, 0.3789], ["Ga", 0.5, 0.3333, 0.3789], ["Ga", 0.6667, 0.6667, 0.3789], ["Ga", 0.8333, 1.0, 0.3789], ["Ga", 0.6667, 0.1667, 0.3789], ["Ga", 0.8333, 0.5, 0.3789], ["Ga", 0.0, 0.8333, 0.3789], ["Ga", 1.0, 0.3333, 0.3789], ["N", 0.0, 0.5, 0.367], ["N", 0.1667, 0.8333, 0.367], ["N", 0.0, 0.0, 0.367], ["N", 0.1667, 0.3333, 0.367], ["N", 0.3333, 0.6667, 0.367], ["N", 0.3333, 0.1667, 0.367], ["N", 0.5, 0.5, 0.367], ["N", 0.6667, 0.8333, 0.367], ["N", 0.5, 0.0, 0.367], ["N", 0.6667, 0.3333, 0.367], ["N", 0.8333, 0.6667, 0.367], ["N", 0.8333, 0.1667, 0.367], ["Ga", 0.0, 0.5, 0.3304], ["Ga", 0.1667, 0.8333, 0.3304], ["Ga", 0.0, 0.0, 0.3304], ["Ga", 0.1667, 0.3333, 0.3304], ["Ga", 0.3333, 0.6667, 0.3304], ["Ga", 0.3333, 0.1667, 0.3304], ["Ga", 0.5, 0.5, 0.3304], ["Ga", 0.6667, 0.8333, 0.3304], ["Ga", 0.5, 0.0, 0.3304], ["Ga", 0.6667, 0.3333, 0.3304], ["Ga", 0.8333, 0.6667, 0.3304], ["Ga", 0.8333, 0.1667, 0.3304], ["N", 0.1667, 0.6667, 0.3184], ["N", 0.3333, 1.0, 0.3184], ["N", 0.1667, 0.1667, 0.3184], ["N", 0.3333, 0.5, 0.3184], ["N", 0.5, 0.8333, 0.3184], ["N", 0.5, 0.3333, 0.3184], ["N", 0.6667, 0.6667, 0.3184], ["N", 0.8333, 1.0, 0.3184], ["N", 0.6667, 0.1667, 0.3184], ["N", 0.8333, 0.5, 0.3184], ["N", 0.0, 0.8333, 0.3184], ["N", 1.0, 0.3333, 0.3184], ["H", 0.3333, 1.0, 0.2993], ["H", 0.1667, 0.1667, 0.2993], ["H", 0.3333, 0.5, 0.2993], ["H", 0.5, 0.8333, 0.2993], ["H", 0.6667, 0.6667, 0.2993], ["H", 0.6667, 0.1667, 0.2993], ["H", 0.8333, 0.5, 0.2993], ["H", 0.0, 0.8333, 0.2993], ["H", 1.0, 0.3333, 0.2993], ["Ga", 0.9999, 0.4987, 0.0008], ["Ga", 0.1672, 0.8344, 0.0], ["Ga", 0.9992, 0.9994, 0.0018], ["Ga", 0.1665, 0.334, 0.0012], ["Ga", 0.3373, 0.6687, 0.0011], ["Ga", 0.3315, 0.1661, 0.9976], ["Ga", 0.4994, 0.499, 0.0014], ["Ga", 0.6677, 0.8358, 0.0016], ["Ga", 0.4979, 0.0036, 0.9999], ["Ga", 0.6653, 0.3321, 0.0001], ["Ga", 0.8344, 0.6674, 0.9992], ["Ga", 0.8306, 0.1671, 0.999], ["N", 0.1673, 0.6671, 0.012], ["N", 0.3297, 0.0009, 0.0118], ["N", 0.1686, 0.1671, 0.0121], ["N", 0.333, 0.5005, 0.0123], ["N", 0.5006, 0.8371, 0.0122], ["N", 0.4978, 0.3311, 0.0117], ["N", 0.6682, 0.6671, 0.0124], ["N", 0.8332, 0.0029, 0.0124], ["N", 0.6676, 0.1672, 0.0122], ["N", 0.833, 0.5005, 0.0112], ["N", 0.9997, 0.8319, 0.0118], ["N", 0.9978, 0.3323, 0.0121], ["Ga", 0.1668, 0.667, 0.0486], ["Ga", 0.3329, 0.0006, 0.0483], ["Ga", 0.1681, 0.1668, 0.0485], ["Ga", 0.3333, 0.5001, 0.0489], ["Ga", 0.5002, 0.8344, 0.0487], ["Ga", 0.4993, 0.3321, 0.0483], ["Ga", 0.6673, 0.6667, 0.0487], ["Ga", 0.8334, 0.0011, 0.0488], ["Ga", 0.6672, 0.1666, 0.0485], ["Ga", 0.833, 0.5001, 0.0483], ["Ga", 1.0, 0.8326, 0.0486], ["Ga", 0.9992, 0.3327, 0.0486], ["N", 0.0, 0.5, 0.0605], ["N", 0.1667, 0.8333, 0.0605], ["N", 0.0, 0.0, 0.0605], ["N", 0.1667, 0.3333, 0.0605], ["N", 0.3333, 0.6667, 0.0605], ["N", 0.3333, 0.1667, 0.0605], ["N", 0.5, 0.5, 0.0605], ["N", 0.6667, 0.8333, 0.0605], ["N", 0.5, 0.0, 0.0605], ["N", 0.6667, 0.3333, 0.0605], ["N", 0.8333, 0.6667, 0.0605], ["N", 0.8333, 0.1667, 0.0605], ["Ga", 0.0, 0.5, 0.0971], ["Ga", 0.1667, 0.8333, 0.0971], ["Ga", 0.0, 0.0, 0.0971], ["Ga", 0.1667, 0.3333, 0.0971], ["Ga", 0.3333, 0.6667, 0.0971], ["Ga", 0.3333, 0.1667, 0.0971], ["Ga", 0.5, 0.5, 0.0971], ["Ga", 0.6667, 0.8333, 0.0971], ["Ga", 0.5, 0.0, 0.0971], ["Ga", 0.6667, 0.3333, 0.0971], ["Ga", 0.8333, 0.6667, 0.0971], ["Ga", 0.8333, 0.1667, 0.0971], ["N", 0.1667, 0.6667, 0.1091], ["N", 0.3333, 1.0, 0.1091], ["N", 0.1667, 0.1667, 0.1091], ["N", 0.3333, 0.5, 0.1091], ["N", 0.5, 0.8333, 0.1091], ["N", 0.5, 0.3333, 0.1091], ["N", 0.6667, 0.6667, 0.1091], ["N", 0.8333, 1.0, 0.1091], ["N", 0.6667, 0.1667, 0.1091], ["N", 0.8333, 0.5, 0.1091], ["N", 0.0, 0.8333, 0.1091], ["N", 1.0, 0.3333, 0.1091], ["Ga", 0.1667, 0.6667, 0.1457], ["Ga", 0.3333, 1.0, 0.1457], ["Ga", 0.1667, 0.1667, 0.1457], ["Ga", 0.3333, 0.5, 0.1457], ["Ga", 0.5, 0.8333, 0.1457], ["Ga", 0.5, 0.3333, 0.1457], ["Ga", 0.6667, 0.6667, 0.1457], ["Ga", 0.8333, 1.0, 0.1457], ["Ga", 0.6667, 0.1667, 0.1457], ["Ga", 0.8333, 0.5, 0.1457], ["Ga", 0.0, 0.8333, 0.1457], ["Ga", 1.0, 0.3333, 0.1457], ["N", 0.0, 0.5, 0.1576], ["N", 0.1667, 0.8333, 0.1576], ["N", 0.0, 0.0, 0.1576], ["N", 0.1667, 0.3333, 0.1576], ["N", 0.3333, 0.6667, 0.1576], ["N", 0.3333, 0.1667, 0.1576], ["N", 0.5, 0.5, 0.1576], ["N", 0.6667, 0.8333, 0.1576], ["N", 0.5, 0.0, 0.1576], ["N", 0.6667, 0.3333, 0.1576], ["N", 0.8333, 0.6667, 0.1576], ["N", 0.8333, 0.1667, 0.1576], ["Ga", 0.0, 0.5, 0.1942], ["Ga", 0.1667, 0.8333, 0.1942], ["Ga", 0.0, 0.0, 0.1942], ["Ga", 0.1667, 0.3333, 0.1942], ["Ga", 0.3333, 0.6667, 0.1942], ["Ga", 0.3333, 0.1667, 0.1942], ["Ga", 0.5, 0.5, 0.1942], ["Ga", 0.6667, 0.8333, 0.1942], ["Ga", 0.5, 0.0, 0.1942], ["Ga", 0.6667, 0.3333, 0.1942], ["Ga", 0.8333, 0.6667, 0.1942], ["Ga", 0.8333, 0.1667, 0.1942], ["N", 0.1667, 0.6667, 0.2062], ["N", 0.3333, 1.0, 0.2062], ["N", 0.1667, 0.1667, 0.2062], ["N", 0.3333, 0.5, 0.2062], ["N", 0.5, 0.8333, 0.2062], ["N", 0.5, 0.3333, 0.2062], ["N", 0.6667, 0.6667, 0.2062], ["N", 0.8333, 1.0, 0.2062], ["N", 0.6667, 0.1667, 0.2062], ["N", 0.8333, 0.5, 0.2062], ["N", 0.0, 0.8333, 0.2062], ["N", 1.0, 0.3333, 0.2062], ["H", 0.3333, 1.0, 0.2253], ["H", 0.1667, 0.1667, 0.2253], ["H", 0.3333, 0.5, 0.2253], ["H", 0.5, 0.8333, 0.2253], ["H", 0.6667, 0.6667, 0.2253], ["H", 0.6667, 0.1667, 0.2253], ["H", 0.8333, 0.5, 0.2253], ["H", 0.0, 0.8333, 0.2253], ["H", 1.0, 0.3333, 0.2253], ["O", 0.1628, 0.8614, 0.8851], ["Ba", 0.7285, 0.723, 0.5849], ["O", 0.3243, 0.1703, 0.7767], ["Ba", 0.3348, 0.3808, 0.9315], ["O", 0.5021, 0.4902, 0.5635], ["O", 0.8244, 0.6759, 0.9641], ["O", 0.0291, 0.0092, 0.7214], ["Ba", 0.9282, 0.2826, 0.7734], ["O", 0.3205, 0.1633, 0.5574], ["Ti", 0.0042, 0.162, 0.9537], ["O", 0.5537, 0.0793, 0.5568], ["O", 0.1044, 0.5941, 0.8643], ["O", 0.14, 0.3049, 0.5576], ["O", 0.2922, 0.6244, 0.5611], ["Ba", 0.3041, 0.4692, 0.5952], ["O", 0.5478, 0.1085, 0.9204], ["O", 0.8478, 0.172, 0.9636], ["O", 0.5494, 0.4976, 0.7876], ["Ba", 0.3482, 0.8663, 0.8431], ["Ti", 0.5246, 0.089, 0.6333], ["O", 0.1889, 0.66, 0.9199], ["O", 0.9135, 0.6039, 0.9034], ["O", 0.5233, 0.1342, 0.8482], ["Ba", 0.5004, 0.3656, 0.652], ["O", 0.7513, 0.5149, 0.8411], ["O", 0.3847, 0.9751, 0.7274], ["Ba", 0.2346, 0.4599, 0.849], ["O", 0.8637, 0.3262, 0.548], ["Ti", 0.6397, 0.4222, 0.7127], ["Ba", 0.8329, 0.3698, 0.9318], ["O", 0.1553, 0.3176, 0.9667], ["O", 0.8769, 0.7986, 0.7943], ["Ti", 0.507, 0.1904, 0.9473], ["O", 0.0453, 0.1564, 0.9224], ["O", 0.619, 0.2704, 0.6211], ["O", 0.8735, 0.8912, 0.6223], ["Ba", 0.2727, 0.0888, 0.6995], ["Ba", 0.017, 0.8709, 0.9316], ["Ba", 0.3133, 0.7319, 0.7246], ["O", 0.7211, 0.4359, 0.6824], ["O", 0.9832, 0.3215, 0.6144], ["Ba", 0.8084, 0.325, 0.8377], ["Ti", 0.9667, 0.1316, 0.7168], ["Ba", 0.7922, 0.5389, 0.7743], ["O", 0.5307, 0.7991, 0.6963], ["O", 0.5064, 0.5172, 0.9669], ["O", 0.6168, 0.992, 0.6284], ["O", 0.1026, 0.3117, 0.7253], ["Ba", 0.5325, 0.8878, 0.9349], ["Ba", 0.6263, 0.0748, 0.7005], ["O", 0.1788, 0.8178, 0.8075], ["Ba", 0.1055, 0.8942, 0.6038], ["Ba", 0.1082, 0.9327, 0.7703], ["O", 0.477, 0.0979, 0.6655], ["Ba", 0.6446, 0.5238, 0.8846], ["O", 0.0181, 0.5098, 0.9657], ["Ti", 0.1736, 0.6625, 0.9538], ["O", 0.6365, 0.6823, 0.9217], ["O", 0.0329, 0.5452, 0.7539], ["Ba", 0.365, 0.3916, 0.7561], ["O", 0.3606, 0.9822, 0.6179], ["O", 0.8147, 0.0785, 0.7373], ["Ba", 0.9513, 0.4408, 0.7127], ["O", 0.1369, 0.5649, 0.6794], ["Ba", 0.4868, 0.3174, 0.822], ["O", 0.4543, 0.6961, 0.7584], ["Ba", 0.6826, 0.7941, 0.7316], ["O", 0.4021, 0.364, 0.867], ["O", 0.1796, 0.824, 0.5622], ["O", 0.9982, 0.0003, 0.5606], ["Ti", 0.6604, 0.6683, 0.9539], ["O", 0.2494, 0.2392, 0.6648], ["Ba", 0.9162, 0.4489, 0.6436], ["O", 0.6605, 0.8669, 0.5616], ["O", 0.9971, 0.0068, 0.9673], ["O", 0.73, 0.2937, 0.7937], ["O", 0.5235, 0.3261, 0.9223], ["O", 0.6731, 0.3037, 0.7316], ["Ba", 0.2165, 0.6267, 0.7897], ["O", 0.6656, 0.8242, 0.9671], ["Ba", 0.4265, 0.865, 0.581], ["Ba", 0.3941, 0.1394, 0.8853], ["O", 0.6611, 0.3184, 0.9657], ["O", 0.401, 0.6834, 0.8284], ["O", 0.4516, 0.36, 0.7093], ["Ti", 0.0898, 0.6767, 0.8916], ["O", 0.8946, 0.1372, 0.6862], ["Ba", 0.5141, 0.1207, 0.7664], ["O", 0.0661, 0.3878, 0.8123], ["O", 0.0925, 0.665, 0.6208], ["O", 0.3317, 0.6766, 0.9661], ["O", 0.493, 0.0272, 0.9665], ["O", 0.8422, 0.6159, 0.56], ["Ba", 0.0206, 0.1449, 0.6412], ["O", 0.7196, 0.5844, 0.7297], ["O", 0.449, 0.5924, 0.6377], ["O", 0.1888, 0.1855, 0.6009], ["Ba", 0.824, 0.1269, 0.5845], ["Ba", 0.5729, 0.302, 0.5747], ["Ba", 0.0356, 0.5583, 0.5771], ["O", 0.1584, 0.8108, 0.9647], ["Ba", 0.6673, 0.8172, 0.6522], ["O", 0.3444, 0.1734, 0.9626], ["Ba", 0.2881, 0.4499, 0.6862], ["Ba", 0.3, 0.7414, 0.6483], ["Ti", 0.1632, 0.1608, 0.5684], ["Ba", 0.9605, 0.7524, 0.834], ["Ba", 0.6048, 0.7297, 0.7993]]}, "structure_after_r2scan": {"lattice_angstrom": [[9.567, 5.524, 0.0], [-9.567, 5.524, 0.0], [0.0, 0.0, 53.483]], "sites_fractional": [["Ga", 0.9827, 0.4814, 0.5203], ["Ga", 0.1653, 0.8299, 0.5276], ["Ga", 0.9941, 0.9969, 0.5247], ["Ga", 0.1687, 0.3348, 0.5227], ["Ga", 0.3231, 0.6554, 0.5275], ["Ga", 0.3328, 0.1605, 0.5226], ["Ga", 0.5007, 0.4975, 0.5289], ["Ga", 0.6611, 0.8371, 0.5281], ["Ga", 0.5031, 0.0068, 0.5244], ["Ga", 0.6805, 0.3313, 0.5206], ["Ga", 0.8356, 0.6647, 0.5274], ["Ga", 0.834, 0.1843, 0.5228], ["N", 0.1563, 0.6567, 0.5139], ["N", 0.3302, 0.9933, 0.5124], ["N", 0.1651, 0.1639, 0.5123], ["N", 0.3384, 0.499, 0.5133], ["N", 0.4914, 0.8294, 0.5146], ["N", 0.5066, 0.3318, 0.5143], ["N", 0.6673, 0.6692, 0.5156], ["N", 0.8298, 0.0066, 0.5145], ["N", 0.6651, 0.1628, 0.5092], ["N", 0.8313, 0.5053, 0.5102], ["N", 0.9993, 0.8328, 0.5139], ["N", 0.0064, 0.3314, 0.5095], ["Ga", 0.1667, 0.6667, 0.477], ["Ga", 0.3326, 0.998, 0.4762], ["Ga", 0.1656, 0.1659, 0.4759], ["Ga", 0.3352, 0.5011, 0.4768], ["Ga", 0.4988, 0.8323, 0.4775], ["Ga", 0.5007, 0.3345, 0.4766], ["Ga", 0.6669, 0.6671, 0.4781], ["Ga", 0.8321, 0.0003, 0.4771], ["Ga", 0.6659, 0.1652, 0.4741], ["Ga", 0.8332, 0.5022, 0.4746], ["Ga", 0.0002, 0.8326, 0.4771], ["Ga", 0.0012, 0.3327, 0.4742], ["N", 0.0, 0.5, 0.4641], ["N", 0.1667, 0.8333, 0.4641], ["N", 0.0, 0.0, 0.4641], ["N", 0.1667, 0.3333, 0.4641], ["N", 0.3333, 0.6667, 0.4641], ["N", 0.3333, 0.1667, 0.4641], ["N", 0.5, 0.5, 0.4641], ["N", 0.6667, 0.8333, 0.4641], ["N", 0.5, 0.0, 0.4641], ["N", 0.6667, 0.3333, 0.4641], ["N", 0.8333, 0.6667, 0.4641], ["N", 0.8333, 0.1667, 0.4641], ["Ga", 0.0, 0.5, 0.4275], ["Ga", 0.1667, 0.8333, 0.4275], ["Ga", 0.0, 0.0, 0.4275], ["Ga", 0.1667, 0.3333, 0.4275], ["Ga", 0.3333, 0.6667, 0.4275], ["Ga", 0.3333, 0.1667, 0.4275], ["Ga", 0.5, 0.5, 0.4275], ["Ga", 0.6667, 0.8333, 0.4275], ["Ga", 0.5, 0.0, 0.4275], ["Ga", 0.6667, 0.3333, 0.4275], ["Ga", 0.8333, 0.6667, 0.4275], ["Ga", 0.8333, 0.1667, 0.4275], ["N", 0.1667, 0.6667, 0.4155], ["N", 0.3333, 1.0, 0.4155], ["N", 0.1667, 0.1667, 0.4155], ["N", 0.3333, 0.5, 0.4155], ["N", 0.5, 0.8333, 0.4155], ["N", 0.5, 0.3333, 0.4155], ["N", 0.6667, 0.6667, 0.4155], ["N", 0.8333, 1.0, 0.4155], ["N", 0.6667, 0.1667, 0.4155], ["N", 0.8333, 0.5, 0.4155], ["N", 0.0, 0.8333, 0.4155], ["N", 1.0, 0.3333, 0.4155], ["Ga", 0.1667, 0.6667, 0.3789], ["Ga", 0.3333, 1.0, 0.3789], ["Ga", 0.1667, 0.1667, 0.3789], ["Ga", 0.3333, 0.5, 0.3789], ["Ga", 0.5, 0.8333, 0.3789], ["Ga", 0.5, 0.3333, 0.3789], ["Ga", 0.6667, 0.6667, 0.3789], ["Ga", 0.8333, 1.0, 0.3789], ["Ga", 0.6667, 0.1667, 0.3789], ["Ga", 0.8333, 0.5, 0.3789], ["Ga", 0.0, 0.8333, 0.3789], ["Ga", 1.0, 0.3333, 0.3789], ["N", 0.0, 0.5, 0.367], ["N", 0.1667, 0.8333, 0.367], ["N", 0.0, 0.0, 0.367], ["N", 0.1667, 0.3333, 0.367], ["N", 0.3333, 0.6667, 0.367], ["N", 0.3333, 0.1667, 0.367], ["N", 0.5, 0.5, 0.367], ["N", 0.6667, 0.8333, 0.367], ["N", 0.5, 0.0, 0.367], ["N", 0.6667, 0.3333, 0.367], ["N", 0.8333, 0.6667, 0.367], ["N", 0.8333, 0.1667, 0.367], ["Ga", 0.0, 0.5, 0.3304], ["Ga", 0.1667, 0.8333, 0.3304], ["Ga", 0.0, 0.0, 0.3304], ["Ga", 0.1667, 0.3333, 0.3304], ["Ga", 0.3333, 0.6667, 0.3304], ["Ga", 0.3333, 0.1667, 0.3304], ["Ga", 0.5, 0.5, 0.3304], ["Ga", 0.6667, 0.8333, 0.3304], ["Ga", 0.5, 0.0, 0.3304], ["Ga", 0.6667, 0.3333, 0.3304], ["Ga", 0.8333, 0.6667, 0.3304], ["Ga", 0.8333, 0.1667, 0.3304], ["N", 0.1667, 0.6667, 0.3184], ["N", 0.3333, 1.0, 0.3184], ["N", 0.1667, 0.1667, 0.3184], ["N", 0.3333, 0.5, 0.3184], ["N", 0.5, 0.8333, 0.3184], ["N", 0.5, 0.3333, 0.3184], ["N", 0.6667, 0.6667, 0.3184], ["N", 0.8333, 1.0, 0.3184], ["N", 0.6667, 0.1667, 0.3184], ["N", 0.8333, 0.5, 0.3184], ["N", 0.0, 0.8333, 0.3184], ["N", 1.0, 0.3333, 0.3184], ["H", 0.3333, 1.0, 0.2993], ["H", 0.1667, 0.1667, 0.2993], ["H", 0.3333, 0.5, 0.2993], ["H", 0.5, 0.8333, 0.2993], ["H", 0.6667, 0.6667, 0.2993], ["H", 0.6667, 0.1667, 0.2993], ["H", 0.8333, 0.5, 0.2993], ["H", 0.0, 0.8333, 0.2993], ["H", 1.0, 0.3333, 0.2993], ["Ga", 0.0012, 0.4993, 0.0002], ["Ga", 0.1678, 0.8351, 0.9997], ["Ga", 0.0006, 0.0001, 0.0013], ["Ga", 0.1668, 0.334, 0.0011], ["Ga", 0.3377, 0.6695, 0.0012], ["Ga", 0.333, 0.1673, 0.9976], ["Ga", 0.4999, 0.4997, 0.0009], ["Ga", 0.6684, 0.8368, 0.0015], ["Ga", 0.4982, 0.0045, 0.9996], ["Ga", 0.6668, 0.3333, 0.9998], ["Ga", 0.835, 0.6679, 0.9995], ["Ga", 0.8313, 0.1674, 0.9994], ["N", 0.1677, 0.6677, 0.012], ["N", 0.3302, 0.0016, 0.0117], ["N", 0.1694, 0.1676, 0.012], ["N", 0.3337, 0.5009, 0.0123], ["N", 0.5016, 0.8383, 0.0121], ["N", 0.4996, 0.3327, 0.0116], ["N", 0.6683, 0.6677, 0.0124], ["N", 0.8348, 0.0033, 0.0124], ["N", 0.6678, 0.168, 0.0121], ["N", 0.8347, 0.5012, 0.0112], ["N", 0.0008, 0.833, 0.0118], ["N", 0.9988, 0.3333, 0.0121], ["Ga", 0.1666, 0.667, 0.0485], ["Ga", 0.3328, 0.0007, 0.0481], ["Ga", 0.1681, 0.1668, 0.0484], ["Ga", 0.3334, 0.5001, 0.0488], ["Ga", 0.5003, 0.8347, 0.0486], ["Ga", 0.4995, 0.3324, 0.0481], ["Ga", 0.6672, 0.6667, 0.0486], ["Ga", 0.8336, 0.001, 0.0487], ["Ga", 0.667, 0.1667, 0.0484], ["Ga", 0.8333, 0.5001, 0.0482], ["Ga", 0.0002, 0.833, 0.0484], ["Ga", 0.9994, 0.3331, 0.0485], ["N", 0.0, 0.5, 0.0605], ["N", 0.1667, 0.8333, 0.0605], ["N", 0.0, 0.0, 0.0605], ["N", 0.1667, 0.3333, 0.0605], ["N", 0.3333, 0.6667, 0.0605], ["N", 0.3333, 0.1667, 0.0605], ["N", 0.5, 0.5, 0.0605], ["N", 0.6667, 0.8333, 0.0605], ["N", 0.5, 0.0, 0.0605], ["N", 0.6667, 0.3333, 0.0605], ["N", 0.8333, 0.6667, 0.0605], ["N", 0.8333, 0.1667, 0.0605], ["Ga", 0.0, 0.5, 0.0971], ["Ga", 0.1667, 0.8333, 0.0971], ["Ga", 0.0, 0.0, 0.0971], ["Ga", 0.1667, 0.3333, 0.0971], ["Ga", 0.3333, 0.6667, 0.0971], ["Ga", 0.3333, 0.1667, 0.0971], ["Ga", 0.5, 0.5, 0.0971], ["Ga", 0.6667, 0.8333, 0.0971], ["Ga", 0.5, 0.0, 0.0971], ["Ga", 0.6667, 0.3333, 0.0971], ["Ga", 0.8333, 0.6667, 0.0971], ["Ga", 0.8333, 0.1667, 0.0971], ["N", 0.1667, 0.6667, 0.1091], ["N", 0.3333, 1.0, 0.1091], ["N", 0.1667, 0.1667, 0.1091], ["N", 0.3333, 0.5, 0.1091], ["N", 0.5, 0.8333, 0.1091], ["N", 0.5, 0.3333, 0.1091], ["N", 0.6667, 0.6667, 0.1091], ["N", 0.8333, 1.0, 0.1091], ["N", 0.6667, 0.1667, 0.1091], ["N", 0.8333, 0.5, 0.1091], ["N", 0.0, 0.8333, 0.1091], ["N", 1.0, 0.3333, 0.1091], ["Ga", 0.1667, 0.6667, 0.1457], ["Ga", 0.3333, 1.0, 0.1457], ["Ga", 0.1667, 0.1667, 0.1457], ["Ga", 0.3333, 0.5, 0.1457], ["Ga", 0.5, 0.8333, 0.1457], ["Ga", 0.5, 0.3333, 0.1457], ["Ga", 0.6667, 0.6667, 0.1457], ["Ga", 0.8333, 1.0, 0.1457], ["Ga", 0.6667, 0.1667, 0.1457], ["Ga", 0.8333, 0.5, 0.1457], ["Ga", 0.0, 0.8333, 0.1457], ["Ga", 1.0, 0.3333, 0.1457], ["N", 0.0, 0.5, 0.1576], ["N", 0.1667, 0.8333, 0.1576], ["N", 0.0, 0.0, 0.1576], ["N", 0.1667, 0.3333, 0.1576], ["N", 0.3333, 0.6667, 0.1576], ["N", 0.3333, 0.1667, 0.1576], ["N", 0.5, 0.5, 0.1576], ["N", 0.6667, 0.8333, 0.1576], ["N", 0.5, 0.0, 0.1576], ["N", 0.6667, 0.3333, 0.1576], ["N", 0.8333, 0.6667, 0.1576], ["N", 0.8333, 0.1667, 0.1576], ["Ga", 0.0, 0.5, 0.1942], ["Ga", 0.1667, 0.8333, 0.1942], ["Ga", 0.0, 0.0, 0.1942], ["Ga", 0.1667, 0.3333, 0.1942], ["Ga", 0.3333, 0.6667, 0.1942], ["Ga", 0.3333, 0.1667, 0.1942], ["Ga", 0.5, 0.5, 0.1942], ["Ga", 0.6667, 0.8333, 0.1942], ["Ga", 0.5, 0.0, 0.1942], ["Ga", 0.6667, 0.3333, 0.1942], ["Ga", 0.8333, 0.6667, 0.1942], ["Ga", 0.8333, 0.1667, 0.1942], ["N", 0.1667, 0.6667, 0.2062], ["N", 0.3333, 1.0, 0.2062], ["N", 0.1667, 0.1667, 0.2062], ["N", 0.3333, 0.5, 0.2062], ["N", 0.5, 0.8333, 0.2062], ["N", 0.5, 0.3333, 0.2062], ["N", 0.6667, 0.6667, 0.2062], ["N", 0.8333, 1.0, 0.2062], ["N", 0.6667, 0.1667, 0.2062], ["N", 0.8333, 0.5, 0.2062], ["N", 0.0, 0.8333, 0.2062], ["N", 1.0, 0.3333, 0.2062], ["H", 0.3333, 1.0, 0.2253], ["H", 0.1667, 0.1667, 0.2253], ["H", 0.3333, 0.5, 0.2253], ["H", 0.5, 0.8333, 0.2253], ["H", 0.6667, 0.6667, 0.2253], ["H", 0.6667, 0.1667, 0.2253], ["H", 0.8333, 0.5, 0.2253], ["H", 0.0, 0.8333, 0.2253], ["H", 1.0, 0.3333, 0.2253], ["O", 0.1621, 0.8649, 0.8869], ["Ba", 0.6949, 0.6901, 0.5868], ["O", 0.3444, 0.1871, 0.7796], ["Ba", 0.3327, 0.3805, 0.9317], ["O", 0.4938, 0.4756, 0.563], ["O", 0.8255, 0.6774, 0.9647], ["O", 0.0126, 0.0315, 0.7048], ["Ba", 0.9598, 0.2984, 0.7727], ["O", 0.3094, 0.1526, 0.5568], ["Ti", 0.002, 0.1621, 0.9539], ["O", 0.5464, 0.0741, 0.5564], ["O", 0.1287, 0.6112, 0.8644], ["O", 0.1394, 0.3136, 0.5572], ["O", 0.2906, 0.6241, 0.5611], ["Ba", 0.2939, 0.4687, 0.5972], ["O", 0.5689, 0.1218, 0.9209], ["O", 0.8463, 0.1709, 0.9643], ["O", 0.5717, 0.5116, 0.7891], ["Ba", 0.3721, 0.8756, 0.845], ["Ti", 0.5238, 0.0966, 0.6323], ["O", 0.2146, 0.6753, 0.92], ["O", 0.9296, 0.6001, 0.9049], ["O", 0.5438, 0.1472, 0.8497], ["Ba", 0.5222, 0.3854, 0.6521], ["O", 0.7623, 0.5122, 0.8435], ["O", 0.4078, 0.008, 0.7271], ["Ba", 0.2596, 0.4734, 0.848], ["O", 0.8419, 0.3339, 0.5459], ["Ti", 0.6576, 0.4445, 0.7146], ["Ba", 0.8377, 0.3567, 0.9312], ["O", 0.1542, 0.3177, 0.9668], ["O", 0.9022, 0.806, 0.7969], ["Ti", 0.5119, 0.1953, 0.9475], ["O", 0.0344, 0.1667, 0.922], ["O", 0.6494, 0.2793, 0.6243], ["O", 0.8679, 0.9275, 0.6178], ["Ba", 0.2844, 0.1207, 0.7013], ["Ba", 0.0066, 0.86, 0.9311], ["Ba", 0.3515, 0.7674, 0.724], ["O", 0.7256, 0.4243, 0.6846], ["O", 0.0127, 0.3314, 0.616], ["Ba", 0.8026, 0.3134, 0.8393], ["Ti", 0.9799, 0.1734, 0.7113], ["Ba", 0.8117, 0.5472, 0.7747], ["O", 0.5621, 0.8317, 0.6951], ["O", 0.5071, 0.5195, 0.9665], ["O", 0.5875, 0.9746, 0.6264], ["O", 0.1288, 0.327, 0.7257], ["Ba", 0.5348, 0.891, 0.9348], ["Ba", 0.6403, 0.1155, 0.6993], ["O", 0.2087, 0.8355, 0.8098], ["Ba", 0.096, 0.8976, 0.5987], ["Ba", 0.1379, 0.9439, 0.7763], ["O", 0.4541, 0.0813, 0.664], ["Ba", 0.6534, 0.5216, 0.8857], ["O", 0.022, 0.5101, 0.9651], ["Ti", 0.1777, 0.6655, 0.9536], ["O", 0.6566, 0.6933, 0.9216], ["O", 0.0504, 0.5555, 0.7571], ["Ba", 0.3763, 0.4105, 0.7595], ["O", 0.3784, 0.0362, 0.6114], ["O", 0.8306, 0.1083, 0.7324], ["Ba", 0.9728, 0.4836, 0.7137], ["O", 0.1763, 0.6178, 0.6846], ["Ba", 0.4964, 0.3266, 0.8224], ["O", 0.4879, 0.7213, 0.7583], ["Ba", 0.7197, 0.8251, 0.7286], ["O", 0.4117, 0.3669, 0.8675], ["O", 0.1788, 0.8206, 0.5613], ["O", 0.9996, 0.0097, 0.5601], ["Ti", 0.6638, 0.6717, 0.9542], ["O", 0.2752, 0.2718, 0.6658], ["Ba", 0.921, 0.4345, 0.6449], ["O", 0.6583, 0.8572, 0.5621], ["O", 0.9999, 0.0073, 0.9667], ["O", 0.7543, 0.2996, 0.795], ["O", 0.5177, 0.3233, 0.9224], ["O", 0.6846, 0.3297, 0.7353], ["Ba", 0.2538, 0.6498, 0.7887], ["O", 0.6666, 0.8268, 0.967], ["Ba", 0.4244, 0.8634, 0.5814], ["Ba", 0.4004, 0.1429, 0.8857], ["O", 0.6663, 0.323, 0.9654], ["O", 0.431, 0.7039, 0.8289], ["O", 0.472, 0.3958, 0.7119], ["Ti", 0.1064, 0.683, 0.8927], ["O", 0.9294, 0.2389, 0.6835], ["Ba", 0.5353, 0.1388, 0.7673], ["O", 0.1341, 0.4061, 0.8073], ["O", 0.0879, 0.6761, 0.6214], ["O", 0.334, 0.6794, 0.9665], ["O", 0.4913, 0.0278, 0.9663], ["O", 0.849, 0.6325, 0.5607], ["Ba", 0.0442, 0.1564, 0.6439], ["O", 0.7665, 0.6153, 0.728], ["O", 0.5066, 0.5891, 0.6311], ["O", 0.1871, 0.1884, 0.6004], ["Ba", 0.828, 0.0886, 0.5892], ["Ba", 0.5443, 0.273, 0.5784], ["Ba", 0.03, 0.5567, 0.5775], ["O", 0.1579, 0.8109, 0.9646], ["Ba", 0.6657, 0.8235, 0.6503], ["O", 0.3483, 0.1792, 0.9629], ["Ba", 0.3073, 0.4764, 0.6886], ["Ba", 0.2805, 0.79, 0.6516], ["Ti", 0.1638, 0.1706, 0.5678], ["Ba", 0.9784, 0.7452, 0.8364], ["Ba", 0.6342, 0.7479, 0.7991]]}, "definitions": "The barrier for holes is the channel's valence edge less the insulator's, and that for electrons is the insulator's conduction edge less the channel's. By our own rule, the glass's valence edge passes over one filled level for every 20 anions, which in oxides usually puts it 0.2 to 0.7 eV under the highest, and with nitrogen can put it further. Its conduction edge passes over up to as many empty levels that are spread over fewer than ten atoms.", "run_times": ["r²SCAN and HSE06 on the channel's crystal (4 atoms): 11 s on 16 vCPUs (Intel Xeon).", "melt, quench and vibrations of the glass with PET-MAD, 6 runs (88 atoms): 567 to 1,671 s each on 4 vCPUs (AMD EPYC, Intel Xeon).", "r²SCAN relaxation of the glass in the DFT code, 6 runs (88 atoms): 471 to 1,022 s each on 16 vCPUs (Intel Xeon).", "levels of the glass in the DFT code, once with HSE06 and twice with dielectric-dependent PBE0, 6 runs (88 atoms): 453 to 738 s each on 16 vCPUs (Intel Xeon).", "melt and quench of the insulator on the channel with PET-MAD, 10 runs (276 atoms): 852 to 2,366 s each on 16 vCPUs (AMD EPYC).", "r²SCAN relaxation of the stack in the DFT code, 10 runs (366 atoms): 873 to 1,919 s each on 16 vCPUs (Intel Xeon)."]}